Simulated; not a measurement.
{"formula": "Mg14InBi", "space_group": "P-6m2", "property": "Bader charges", "method": {"name": "r²SCAN, with Bader's analysis of the density", "program": "our DFT code", "known_error": "In our tests on over 100 crystals, our DFT code's and VASP's mean charges of an element differed by 0.01 e in the median, and by about 0.3 e at most, in perchlorates, where our DFT code's match a calculation with all the electrons."}, "notes": ["A Bader charge is not an oxidation state: in a salt it's usually smaller, and in an alloy it also counts how the atoms share the space.", "Our own script averages the atoms' charges, and gives any maximum of the density on a bond between two like atoms of a non-metal or metalloid to those atoms.", "Electrons between the atoms, as in an electride, count as an atom's unless the density has a maximum there.", "The values leave out spin–orbit coupling."], "caution": "Some of these results are doubtful; see the notes after them.", "values": {"mean_charges_e": {"Mg": null, "In": -3.04, "Bi": -2.59}, "mean_basin_volumes_Å3": {"Mg": 13.9, "In": 54.1, "Bi": 52.5}, "electrons_outside_the_atoms_per_formula_unit": null}, "structure": {"cell": {"a": 6.378, "c": 10.414}, "sites": [["Mg", "2g", 0, 0, 0.2506], ["Mg", "3j", 0.8342, 0.1658, 0], ["Mg", "3k", 0.8338, 0.1662, 0.5], ["Mg", "6n", 0.5027, 0.4973, 0.2458], ["In", "1c", "1/3", "2/3", 0], ["Bi", "1d", "1/3", "2/3", 0.5]], "relaxed_in": "r²SCAN", "starting_structure": "a calculated one, made by putting other elements into a structure from the Materials Project or the Crystallography Open Database and relaxing it with the learned potential PET-OMat"}, "ground_state": {"method": "r²SCAN", "program": "our DFT code", "energy_above_hull_meV_per_atom": 39, "magnetic_order": "none"}, "notes_on_the_results": {"notes": ["The density has maxima away from the nuclei, whose 6.52 electrons per formula unit belong to no atom.", "Some are so faint that a small change of the density could remove them. Mg has +0.87 e with them and about +0.40 without, so its charge is not settled.", "The basins leave out 18% of the cell, where the density is under 0.001 electrons per bohr³ or belongs to no atom.", "The remaining notes are on the crystal's structure and ground state.", "Another structure of this formula, one from Alexandria in space group P4/mmm, lies 7 meV per atom below the crystal."]}, "run_times": {"this_property": ["Our DFT code, r²SCAN single point with Bader charges (16 atoms, 847 k-points): 26 s on 16 vCPUs (AMD EPYC)."]}}